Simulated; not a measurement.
{"formula": "Ba5Ga6O14", "space_group": "Cmc2_1", "property": "Pockels effect", "method": {"name": "r²SCAN perturbation theory for χ⁽²⁾, the Raman tensors, the Born charges and the vibrations at Γ, in a clamped cell at 0 K and at low optical frequency", "program": "The DFT code, with our own scripts for combining those by Veithen, Gonze and Ghosez's formula", "known_error": "In our tests on ten bulk crystals with gaps over 1.5 eV in r²SCAN, a main entry was typically 16% from the measured one and 0.6 to 1.3 times it, but three or four times off against films of AlN and GaN, and other entries were rougher."}, "notes": ["r is in Voigt's notation, with x, y and z along a, b and c. Symmetry gives the entries that aren't listed, and all change sign in the inverted crystal.", "Each largest value is over all polarisations of the light and directions of the field. The field's sense, which isn't given, is the one that makes r positive, and its parts' signs follow that.", "A field E changes the refractive index n by −n³rE/2.", "The remaining notes are on the crystal's structure and ground state.", "The gap in r²SCAN is typically 20 to 30% too narrow, by our tests."], "structure": {"cell": {"a": 12.083, "b": 11.72, "c": 11.445}, "sites": [["Ba", "4a", 0, 0.0113, 0], ["Ba", "8b", 0.1433, 0.3345, 0.0407], ["Ba", "8b", 0.1539, 0.3652, 0.4706], ["Ga", "4a", 0, 0.1987, 0.2796], ["Ga", "4a", 0, 0.4922, 0.7584], ["Ga", "8b", 0.1364, 0.1545, 0.7362], ["Ga", "8b", 0.2413, 0.0959, 0.2573], ["O", "4a", 0, 0.1615, 0.6653], ["O", "4a", 0, 0.1936, 0.1234], ["O", "4a", 0, 0.355, 0.3132], ["O", "4a", 0, 0.494, 0.5995], ["O", "8b", 0.128, 0.4428, 0.8367], ["O", "8b", 0.127, 0.1434, 0.3569], ["O", "8b", 0.1504, 0.151, 0.8935], ["O", "8b", 0.2056, 0.0261, 0.6616], ["O", "8b", 0.2183, 0.2764, 0.6709]], "relaxed_in": "r²SCAN", "starting_structure": "a calculated one from the Materials Project"}, "values": {"largest_r_pm_per_V": 0.54, "largest_n3r_pm_per_V": 3.37, "largest_n3r_over_the_permittivity_along_the_field_pm_per_V": 0.36, "of_the_largest_r": {"light_polarised": "at θ = 39° from z and φ = 90° from x", "field": "at θ = 61° from z and φ = −90° from x", "electrons_part_pm_per_V": 0.07, "ions_part_pm_per_V": 0.47, "clamped_permittivity_along_the_field": 11.0, "vibrations_that_give_most": [{"frequency_cm-1": 281, "part_pm_per_V": -0.46, "kinetic_energy": "80% on O and 17% on Ga"}, {"frequency_cm-1": 212, "part_pm_per_V": 0.39, "kinetic_energy": "56% on O and 35% on Ga"}, {"frequency_cm-1": 248, "part_pm_per_V": 0.39, "kinetic_energy": "67% on O and 31% on Ga"}]}, "of_the_largest_n3r_over_the_permittivity": {"light_polarised": "at θ = 43° from z and φ = 0° from x", "field": "at θ = 32° from z and φ = 0° from x", "refractive_index": 1.852, "r_pm_per_V": 0.52, "electrons_part_pm_per_V": 0.05, "ions_part_pm_per_V": 0.47, "clamped_permittivity_along_the_field": 9.04, "vibrations_that_give_most": [{"frequency_cm-1": 296, "part_pm_per_V": -0.33, "kinetic_energy": "76% on O and 21% on Ga"}, {"frequency_cm-1": 259, "part_pm_per_V": 0.33, "kinetic_energy": "81% on O and 15% on Ga"}]}, "r_pm_per_V": {"r42": 0.48, "r33": -0.41, "r13": -0.36, "r51": -0.36, "r23": -0.05}, "electrons_parts_pm_per_V": {"r42": 0.08, "r33": -0.04, "r13": -0.03, "r51": -0.03, "r23": 0.08}, "ions_parts_pm_per_V": {"r42": 0.4, "r33": -0.36, "r13": -0.34, "r51": -0.33, "r23": -0.13}, "refractive_indices_for_light_polarised": {"along a": 1.86, "along b": 1.842, "along c": 1.845}}, "ground_state": {"method": "r²SCAN", "program": "dft", "energy_above_hull_meV_per_atom": 42, "magnetic_order": "none"}, "notes_on_the_results": {"notes": ["The electrons' response keeps r²SCAN's own gap, which is about 3.5 eV on its k-mesh, though a mesh can miss the band edges. The cell is clamped, as above its acoustic resonances, so the part that a piezoelectric strain adds is left out.", "The product n³r is largest for about the same light and field as r."]}, "run_times": {"this_property": ["r²SCAN DFPT Raman tensors and χ⁽²⁾ with their ground state (50 atoms, 2×2×2 k-mesh, 18-point k-mesh for the density and further k-points of its own for the field's response): 17 min on 16 vCPUs (Intel Xeon).", "r²SCAN DFPT Γ-point phonons, permittivity and Born charges with their ground state (50 atoms, 16 k-points, further k-points of its own for the field's response): 4.6 min on 16 vCPUs (AMD EPYC).", "Together these used 5.7 vCPU-hours."]}}